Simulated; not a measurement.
{"formula": "ZnGa2SiAs4", "space_group": "I-42m", "property": "infrared spectrum", "method": {"name": "r²SCAN, from the harmonic vibrations at Γ and the Born charges", "program": "dft", "known_error": "In our tests of r²SCAN on 200 measured infrared and Raman lines of 41 crystals, half of the frequencies were within 1.6% and nine in ten within 7%, soft ones worst, but no intensity was compared with a measurement."}, "notes": ["By symmetry, the optical modes are 2A1 + 2B1, seen in Raman spectra alone; 4B2 + 6E, seen in both Raman and infrared spectra; and A2, seen in neither.", "The lines are at their harmonic, transverse frequencies. Stability away from Γ wasn't calculated. Only some are described one by one, mostly the strongest. Intensities are areas, averaged over directions and for a mole of the formula as it's written. A relative one has the largest as 100. Brackets give the direction of the field that is absorbed. Only the main shares of the kinetic energy are given. A line with no motion named may still stretch bonds.", "The remaining notes are on the crystal's structure and ground state.", "The gap in r²SCAN is typically 20 to 30% too narrow, by our tests."], "caution": "Some of these results are doubtful; see the notes after them.", "structure": {"cell": {"a": 5.638, "c": 11.122}, "sites": [["Zn", "2a", 0, 0, 0], ["Ga", "4d", 0, 0.5, 0.25], ["Si", "2b", 0, 0, 0.5], ["As", "8i", 0.2435, 0.2435, 0.3781]], "relaxed_in": "r²SCAN", "starting_structure": "a calculated one from the Alexandria database"}, "values": {"infrared_active_lines": 10, "strongest_line_cm-1": 385, "its_intensity_km_per_mol": 434, "total_intensity_km_per_mol": 1516, "highest_polar_longitudinal_frequency_cm-1": 392, "lines": [{"frequency_cm-1": 82, "symmetry": "E (⊥ c)", "relative_intensity": 0, "raman_active": true, "kinetic_energy": "As 44%, Zn 29%, Ga 25%"}, {"frequency_cm-1": 124, "symmetry": "E (⊥ c)", "relative_intensity": 3, "raman_active": true, "kinetic_energy": "As 54%, Ga 37%"}, {"frequency_cm-1": 203, "symmetry": "E (⊥ c)", "relative_intensity": 30, "raman_active": true, "kinetic_energy": "Zn 45%, Ga 30%, As 22%"}, {"frequency_cm-1": 241, "symmetry": "E (⊥ c)", "relative_intensity": 2, "raman_active": true, "kinetic_energy": "As 52%, Ga 36%", "motion": "stretches Ga–As"}, {"frequency_cm-1": 254, "symmetry": "B2 (∥ c)", "relative_intensity": 66, "raman_active": true, "kinetic_energy": "Ga 61%, As 36%", "motion": "stretches Ga–As"}, {"frequency_cm-1": 258, "symmetry": "E (⊥ c)", "relative_intensity": 97, "raman_active": true, "kinetic_energy": "As 54%, Ga 45%", "motion": "stretches Ga–As"}, {"frequency_cm-1": 385, "symmetry": "E (⊥ c)", "relative_intensity": 100, "raman_active": true, "kinetic_energy": "Si 81%, As 19%", "motion": "stretches Si–As"}, {"frequency_cm-1": 385, "symmetry": "B2 (∥ c)", "relative_intensity": 49, "raman_active": true, "kinetic_energy": "Si 83%, As 16%", "motion": "stretches Si–As"}], "all_absorbing_lines_cm-1": [82, 114, 124, 203, 236, 241, 254, 258, 385, 385], "their_relative_intensities": [0, 0, 3, 30, 1, 2, 66, 97, 100, 49]}, "ground_state": {"method": "r²SCAN", "program": "dft", "energy_above_hull_meV_per_atom": 1, "magnetic_order": "none"}, "notes_on_the_results": {"notes": ["The second strongest line, at 258 cm⁻¹, is 97% as strong as the strongest, so a small error could make them change places.", "The Born charges, as means over directions and each element's atoms, are 1.75 for Zn, 2.21 for Ga, 1.81 for Si and −2.00 for As."]}, "run_times": {"this_property": ["r²SCAN DFPT Γ-point phonons, permittivity and Born charges with their ground state (8 atoms, 147 k-points, 256-point k-mesh for the field's response in a reduced basis): 11 min on 16 vCPUs (AMD EPYC).", "r²SCAN DFPT permittivity and Born charges with their ground state (8 atoms, 600 k-points, 1,920-point k-mesh for the field's response in a reduced basis): 16 min on 16 vCPUs (Intel Xeon).", "Together these used 7.2 vCPU-hours."]}}